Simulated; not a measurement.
{"property": "core-level binding energies and their shifts (XPS)", "surface": "α-cristobalite SiO₂(101) with 4.9 single silanols per nm²", "species": "What this step leaves on the surface.", "step": "First ligand exchange, on α-cristobalite SiO₂(101) with 4.9 single silanols per nm²: Hf(NEt₂)₄ binds at O–H and loses NEt₂ as HNEt₂", "equation": "O–H* + Hf(NEt₂)₄ → O–Hf(NEt₂)₃* + HNEt₂", "notation": "A star marks what is bound to the surface. NEt₂ is diethylamido.", "molecules": ["Hf(NEt₂)₄, tetrakis(diethylamido)hafnium", "HNEt₂, diethylamine"], "structure_from": "r²SCAN+rVV10 in our DFT code relaxed it, after a search with a learned potential. In that functional the step's energy is -2.16 eV, where a negative one is downhill. That doesn't show that the step occurs, and the product may have lower forms.", "series": ["Core levels after a step on several surfaces: Hf(NEt₂)₄ binds at X–H and loses NEt₂ as HNEt₂, changing the surface", "Core levels after a step on α-cristobalite SiO₂(101) with 4.9 single silanols per nm²: M(NEt₂)₄ binds at O–H and loses NEt₂ as HNEt₂, changing the central atom M", "Core levels after a step on α-cristobalite SiO₂(101) with 4.9 single silanols per nm²: HfL₄ binds at O–H and loses L as HL, changing the ligand L"], "slab": "The slab was cut from the bulk crystal, with two sheets of tetrahedra. Its lowest layers are held at the bulk's places, and their cut bonds are capped with H. Its top was annealed with the learned potential PET-MAD-S 1.6, and r²SCAN+rVV10 then chose among several forms. Here its cell has 64 O, 32 Si, 45 H, Hf, 12 C and 3 N in all, on 1.63 nm², which makes 0.61 of the added species per nm².", "definition": "A binding energy is the energy that takes one electron out of that atom's core shell, with the other electrons relaxed and the nuclei held, as in the main line of an X-ray photoelectron spectrum (XPS). It counts from the clean face's vacuum level, with the substrate's own lines held where they are on the clean face, as spectra are aligned in practice. A measured spectrum counts from the sample's Fermi level, and so lies several eV lower, so it's the distances between the lines here, the substrate's included, that compare with one. A shift is this line less the other, so that a positive one is a higher binding energy. Its initial-state part is the change in the depth of the shell's Kohn–Sham level without a hole, and its final-state part is the rest, which is negative where the hole is better screened. Satellites, multiplets and vibrations are left out.", "method": "Plane-wave PAW DFT in VASP 6.6.1, in r²SCAN, HSE06 and PBEsol, all on that one structure, with a cutoff of 450 eV, real-space projectors, Gaussian smearing of 0.05 eV, the Γ point, and the Coulomb kernel cut off across the vacuum. The PAW files are O, Si_GW, H, Hf_sv_GW, C and N_GW. Each energy is the difference of two self-consistent total energies, with and without the hole (ΔSCF). The hole is spherical and has no spin, and the rest of the core is frozen. The runs have no spin. The electron leaves the slab. Our own classical correction turns the thin slab, with a hole in every cell, into a thick solid with one hole. It treats the hole as a charge in a layered dielectric (after Komsa and Pasquarello, Phys. Rev. Lett. 110, 095505, 2013), whose permittivity is the slab's own answer to a field in r²SCAN. With a hole the bands' fillings are held, with few or no empty bands, so VASP's warnings of too few bands and of their order are expected. The energy is minimised until a step gains under 3 meV, or for at most 16 steps (twice, if those still gain over 30), in PBEsol from the ground state's orbitals, and then in each other functional from the last one's. That aims at the state which grows out of the ground state, though where the hole pulls an empty level down, electrons can drift into it. Charges are Bader's, from critic2, and count the hole's own. They're only a rough guide to a shift, since a hole makes its atom's basin swell, and the border between two atoms of one element moves easily. So a species' gain of Bader electrons overstates what the hole draws from the slab, most of all where its atom is bonded to the surface. A bond here is a distance within about 0.4 Å of the sum of two covalent radii.", "scale": "The calculation gives only differences, so each functional is made to match one measured line of each element, which no shift depends on: Hf 4f7/2 at 14.2 eV from the Fermi level in hafnium (as given by the X-Ray Data Booklet), with HSE06 made to match r²SCAN on HfCl4 gas instead; N 1s at 405.52 eV in NH3 gas (as given by Jana and Herbert, 2023); C 1s at 290.84 eV in CH4 gas (as given by Wang and Chong, 2025); O 1s at 539.9 eV in H2O gas (as given by Ozaki et al., 2016); Si 2p3/2 at 107.1 eV in SiH4 gas (our estimate from the 107.3 eV that Ozaki et al., 2016 give for Si 2p, which we take for the doublet's centre). ", "known_errors": "Our lab check was on OH, water and small molecules on oxides, half of them on TiO₂. r²SCAN missed 14 measured shifts between two lines of one element in one sample by 0.30 eV on average, or 11% of their mean size (HSE06 by 0.31 eV and PBEsol by 0.29 eV), and by 1.1 at most, and had the right sign in 14 of the 14 of 0.2 eV or more. It missed 4 distances between lines of unlike elements by 0.34 eV on average, or 0.16% (HSE06 by 0.26 eV and PBEsol by 0.53 eV), and by 0.5 at most. That met our own marks. It had no case like this one, with such a species on this sort of substrate, so these values' errors may be larger. A transition metal's own line in a compound is less sure: r²SCAN missed 6 measured shifts of Ti, Cr, Fe and Co between gases by 0.45 eV on average, or 18% (HSE06 by 0.30 eV). The scale of Hf is set in a metallic crystal, and carries over to other materials less well. On such scales r²SCAN's binding energies of gases were off from measurements by -0.1 to +0.1 eV for Sn, -1.2 to -0.3 eV for Ti, -1.1 to -0.3 eV for Cr, +0.3 to +0.4 eV for Fe and +0.2 to +0.9 eV for Co (at most 0.3%), and no other element was tested. A distance between such a line and another element's has that error too, and shifts between like compounds should be surer. On the molecules by which we chose the PAW files, r²SCAN's shifts differed on average from those of all-electron PySCF, whose whole core relaxes, by 0.04 eV for Hf (2%; 3 molecules; 0.25 eV in the final-state part alone), 0.04 eV for N (1%; 8 molecules; 0.02 eV in the final-state part alone), 0.05 eV for C (1%; 10 molecules; 0.03 eV in the final-state part alone), 0.03 eV for O (2%; 8 molecules; 0.05 eV in the final-state part alone) and 0.18 eV for Si (7%; 6 molecules; 0.11 eV in the final-state part alone). In tests on a few insulators and semiconductors, a line moved by 0.03 eV on average and 0.16 at most with the holes twice as far apart, at the same coverage (21 holes, in PBEsol); by 0.03 eV on average and 0.10 at most with a thicker slab (9 holes, in PBEsol); by 0.01 eV on average and 0.08 at most with a finer k-mesh (15 holes, in PBEsol); by 0.03 eV on average and 0.13 at most with a cutoff of 600 eV and exact projectors (9 holes, in r²SCAN). Between our thin slabs of one compound, the distance of the substrate's own lines from each other varies by up to about 0.4 eV (0.7 in SrTiO₃). No shift of a surface species from a free molecule was checked against measurements, and such a one also has the error of the face's vacuum level. The lines are for this coverage, and include the field of the species in the other cells. In three PBEsol tests outside metals, a quarter of the coverage moved a line by 0.14 to 0.37 eV, or 14 to 27% of the species' change to the vacuum level. A line also depends on its structure: bonds 0.02 Å shorter moved one molecule's Hf 4f by 0.22 eV.", "doubts_on_the_structure": ["Each line's atom is described by its bonds in the structure that was used."], "substrate": {"about": "Its own lines are of a hole on one atom near the clean slab's middle, which is only 4 Å under its outermost atoms, moved by their initial-state shifts to the mean of that element's atoms there.", "binding_energy_eV": {"Si 2p3/2": {"r²SCAN": 108.64, "HSE06": 108.69, "PBEsol": 108.4}, "O 1s": {"r²SCAN": 537.97, "HSE06": 537.95, "PBEsol": 537.94}}, "electronic_permittivity_in_the_slab's_middle_in_r²SCAN": 2.2, "change_of_the_vacuum_level_from_the_clean_face's_in_r²SCAN_eV": -0.45}, "lines": [{"line": "Hf 4f7/2", "atom": "Hf1", "which_is": "Hf in C12H30HfN3, bonded to 3 N, and to 2 O of the surface", "atoms_like_it_with_itself": 1, "bond_lengths_ang": {"N": [2.02, 2.05, 2.12], "surface O": [1.99, 2.52]}, "height_over_the_clean_face's_outermost_heavy_atom_ang": 1.4, "binding_energy_eV": {"r²SCAN": 20.87, "HSE06": 20.88, "PBEsol": 20.56}, "shifts": [{"from": "free Hf(NEt2)4's Hf bonded to 4 N", "eV": {"r²SCAN": 0.82, "HSE06": 0.83, "PBEsol": 0.78}, "initial-state_part_in_r²SCAN_eV": 1.23, "final-state_part_in_r²SCAN_eV": -0.41}], "in_r²SCAN": {"bader_charge_without_and_with_the_hole_e": [2.43, 2.46], "species'_gain_of_bader_electrons_with_the_hole": 0.2, "correction_for_the_hole's_images_already_included_eV": 2.25}}, {"line": "N 1s", "atom": "N2", "which_is": "N in C12H30HfN3, bonded to 2 C and Hf", "atoms_like_it_with_itself": 3, "bond_lengths_ang": {"C": [1.46, 1.46], "Hf": [2.05]}, "height_over_the_clean_face's_outermost_heavy_atom_ang": 2.4, "binding_energy_eV": {"r²SCAN": 402.75, "HSE06": 402.8, "PBEsol": 402.95}, "shifts": [{"from": "free Hf(NEt2)4's N bonded to 2 C and Hf", "eV": {"r²SCAN": 0.21, "HSE06": 0.19, "PBEsol": 0.21}, "initial-state_part_in_r²SCAN_eV": 0.65, "final-state_part_in_r²SCAN_eV": -0.44}], "in_r²SCAN": {"bader_charge_without_and_with_the_hole_e": [-1.29, -1.2], "species'_gain_of_bader_electrons_with_the_hole": 0.12, "range_of_the_like_atoms'_initial-state_shifts_from_this_one_eV": [-0.1, 0.21], "correction_for_the_hole's_images_already_included_eV": 2.28}}, {"line": "C 1s", "atom": "C3", "which_is": "C in C12H30HfN3, bonded to 2 H, N and C", "atoms_like_it_with_itself": 6, "bond_lengths_ang": {"H": [1.09, 1.1], "N": [1.47], "C": [1.52]}, "height_over_the_clean_face's_outermost_heavy_atom_ang": 1.2, "binding_energy_eV": {"r²SCAN": 290.52, "HSE06": 290.57, "PBEsol": 290.51}, "shifts": [{"from": "free Hf(NEt2)4's C bonded to 2 H, N and C (the mean of 8 such atoms, at 290.67 eV in r²SCAN, which lie from 290.57 to 290.90)", "eV": {"r²SCAN": -0.15, "HSE06": -0.14, "PBEsol": -0.18}, "initial-state_part_in_r²SCAN_eV": 0.41, "final-state_part_in_r²SCAN_eV": -0.56}], "in_r²SCAN": {"bader_charge_without_and_with_the_hole_e": [0.36, -0.76], "species'_gain_of_bader_electrons_with_the_hole": 0.08, "range_of_the_like_atoms'_initial-state_shifts_from_this_one_eV": [-0.02, 0.25], "correction_for_the_hole's_images_already_included_eV": 2.22}}, {"line": "C 1s", "atom": "C4", "which_is": "C in C12H30HfN3, bonded to 3 H and C", "atoms_like_it_with_itself": 6, "bond_lengths_ang": {"H": [1.09, 1.09, 1.09], "C": [1.52]}, "height_over_the_clean_face's_outermost_heavy_atom_ang": 1.5, "binding_energy_eV": {"r²SCAN": 289.82, "HSE06": 289.83, "PBEsol": 289.79}, "shifts": [{"from": "free Hf(NEt2)4's C bonded to 3 H and C", "eV": {"r²SCAN": -0.17, "HSE06": -0.18, "PBEsol": -0.19}, "initial-state_part_in_r²SCAN_eV": 0.41, "final-state_part_in_r²SCAN_eV": -0.58}], "in_r²SCAN": {"bader_charge_without_and_with_the_hole_e": [-0.07, -1.13], "species'_gain_of_bader_electrons_with_the_hole": 0.06, "range_of_the_like_atoms'_initial-state_shifts_from_this_one_eV": [-0.13, 0.25], "correction_for_the_hole's_images_already_included_eV": 2.23}}, {"line": "O 1s", "atom": "O5", "which_is": "surface O bonded to H and Si, and to Hf of the species", "atoms_like_it_with_itself": 1, "bond_lengths_ang": {"H": [0.97], "Si": [1.65], "species Hf": [2.52]}, "height_over_the_clean_face's_outermost_heavy_atom_ang": 0.0, "binding_energy_eV": {"r²SCAN": 538.74, "HSE06": 538.75, "PBEsol": 538.63}, "shifts": [{"from": "the substrate's own line", "eV": {"r²SCAN": 0.77, "HSE06": 0.8, "PBEsol": 0.68}, "initial-state_part_in_r²SCAN_eV": 0.78, "final-state_part_in_r²SCAN_eV": -0.01}], "in_r²SCAN": {"bader_charge_without_and_with_the_hole_e": [-1.52, -0.94], "correction_for_the_hole's_images_already_included_eV": 2.15}}, {"line": "O 1s", "atom": "O6", "which_is": "surface O bonded to Si, and to Hf of the species", "atoms_like_it_with_itself": 1, "bond_lengths_ang": {"Si": [1.59], "species Hf": [1.99]}, "height_over_the_clean_face's_outermost_heavy_atom_ang": -0.3, "binding_energy_eV": {"r²SCAN": 536.25, "HSE06": 536.23, "PBEsol": 536.28}, "shifts": [{"from": "the substrate's own line", "eV": {"r²SCAN": -1.72, "HSE06": -1.72, "PBEsol": -1.66}, "initial-state_part_in_r²SCAN_eV": -1.0, "final-state_part_in_r²SCAN_eV": -0.72}], "in_r²SCAN": {"bader_charge_without_and_with_the_hole_e": [-1.49, -0.85], "correction_for_the_hole's_images_already_included_eV": 2.14}}], "agreement_of_the_functionals": {"shifts_whose_sign_they_agree_on": 6, "shifts_whose_sign_they_disagree_on": 0, "their_mean_span": "0.05 eV, or 8% of the shifts' mean size"}, "clean_face's_top_atoms'_binding_energies_in_r²SCAN_eV": ["O bonded to H and Si, 0.3 Å deep: 538.52", "O bonded to 2 Si, 1.3 Å deep: 538.13", "O bonded to 2 Si, 1.9 Å deep: 538.04", "O bonded to 2 Si, 2.9 Å deep: 537.98"], "structure": {"about": "In Å, with z along the outward normal. The atoms with lines are numbered, and the rest of the species and the slab's nearest atoms follow.", "cell_ang": [[12.857, 0.0, 0.0], [-2.052, 12.692, 0.0], [0.0, 0.0, 24.0]], "atoms": ["Hf1 0.00 0.00 0.00", "N2 1.17 -1.37 0.98", "C3 1.46 2.87 -0.21", "C4 -0.17 -3.24 0.10", "O5 2.12 0.00 -1.35", "O6 -0.88 -0.42 -1.74", "C 2.81 2.78 0.49", "N 0.36 2.06 0.35", "C -0.20 2.67 1.58", "C 0.38 2.15 2.89", "H 3.54 3.38 -0.06", "H 3.17 1.75 0.51", "H 2.77 3.16 1.51", "H 1.14 3.92 -0.22", "H 1.58 2.61 -1.26", "H -1.28 2.49 1.59", "H -0.07 3.75 1.52", "H 1.46 2.34 2.96", "H 0.22 1.07 2.98", "H -0.10 2.64 3.74", "C -3.92 -0.60 0.18", "C -2.86 0.43 0.57", "N -1.65 -0.15 1.15", "C -1.87 -0.90 2.38", "C -2.58 -0.12 3.48", "H -3.50 -1.33 -0.51", "H -4.31 -1.13 1.04", "H -4.76 -0.11 -0.32", "H -3.31 1.17 1.25", "H -2.57 0.99 -0.33", "H -0.89 -1.22 2.74", "H -2.43 -1.82 2.18", "H -3.62 0.10 3.22", "H -2.60 -0.70 4.40", "H -2.08 0.83 3.68", "C 0.90 -2.79 1.08", "C 2.26 -0.93 1.85", "C 3.66 -1.38 1.41", "H -1.12 -2.72 0.27", "H -0.35 -4.31 0.18", "H 0.16 -3.04 -0.92", "H 0.59 -3.03 2.11", "H 1.81 -3.38 0.88", "H 2.08 -1.29 2.87", "H 2.25 0.16 1.91", "H 4.40 -1.07 2.14", "H 3.94 -0.93 0.45", "H 3.72 -2.46 1.31", "H 2.47 -0.85 -1.06", "Si -1.23 -1.03 -3.16", "Si 2.52 0.62 -2.83", "H -0.81 2.68 -0.73", "O 1.23 1.48 -3.22", "H -3.79 2.77 -1.36", "O -1.51 3.13 -1.31", "O -0.41 -2.42 -3.38", "O -0.77 0.04 -4.31", "O 2.76 -0.57 -3.90", "O 3.82 1.58 -2.71", "O -2.78 -1.44 -3.40", "O 2.72 -3.55 -1.70", "O 0.08 4.79 -2.70", "O -5.31 -1.61 -2.72", "H 3.63 -3.53 -1.39", "Si -0.54 -3.99 -3.68", "O 0.93 -4.60 -3.38", "O -1.60 -4.75 -2.72", "O -4.70 2.78 -1.68", "O -4.14 0.74 -3.29", "O 4.39 5.97 -1.69", "Si -4.24 -0.83 -3.66", "Si 0.01 1.45 -4.29"]}, "run_times": ["the ground state of a slab in VASP, in PBEsol and then r²SCAN and then HSE06, with its answer to a field (157 atoms): 1,802 s on 16 vCPUs (Intel Xeon).", "a core hole of a slab in VASP, in PBEsol and then r²SCAN and then HSE06, 6 runs (157 atoms): 913 to 1,820 s each on 16 vCPUs (AMD EPYC, Intel Xeon)."]}